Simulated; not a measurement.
{"formula": "CsTiP2O7", "space_group": "P2_1/c", "property": "band gap", "method": {"name": "HSE06, without phonons or spin–orbit coupling", "program": "dft", "known_error": "In our tests on seven magnetic oxides of Ti or V, HSE06's gap was 0.9 to 2.2 eV wider than the measured one."}, "notes": ["Excitations within a partly filled d shell can absorb light far below this gap.", "Coordinates of k are in the reciprocal axes of the conventional cell.", "The remaining notes are on the crystal's structure and ground state.", "r²SCAN+U can choose the wrong magnetic order, or give one to a crystal that really has none.", "A U can give moments to a compound with one d electron that really has none, as it does the metal SrVO₃, and VO₂, whose ions really pair."], "caution": "The crystal's structure or ground state is in some doubt; see the notes after the results.", "structure": {"cell": {"a": 7.774, "b": 10.297, "c": 8.375, "beta": 104.73}, "sites": [["Cs", "4e", 0.1976, 0.1982, 0.0455], ["Ti", "4e", 0.2393, 0.6016, 0.2586], ["P", "4e", 0.1316, 0.5955, 0.8311], ["P", "4e", 0.4267, 0.6293, 0.6822], ["O", "4e", 0.0057, 0.0016, 0.7654], ["O", "4e", 0.0912, 0.7337, 0.7685], ["O", "4e", 0.1573, 0.5852, 0.0157], ["O", "4e", 0.3194, 0.5539, 0.797], ["O", "4e", 0.3215, 0.6036, 0.5054], ["O", "4e", 0.3896, 0.0699, 0.7747], ["O", "4e", 0.4357, 0.7276, 0.2277]], "relaxed_in": "r²SCAN+U (U = 1.4 eV on Ti)", "starting_structure": "a measured one from the Crystallography Open Database"}, "values": {"band_gap_eV": 3.09, "gap_type": "direct", "valence_top_at": "zone-boundary point k = (0.5, 0, 0)", "conduction_bottom_at": "zone-boundary point k = (0.5, 0, 0)", "least_direct_gap_eV": 3.09, "sizes_of_the_largest_moments_within_atomic_spheres_μB": {"Ti": 0.72}}, "ground_state": {"method": "r²SCAN+U", "program": "dft", "energy_above_hull_meV_per_atom": 0, "band_gap_eV": 1.91, "magnetic_order": "ferromagnetic", "kind_of_order_is_decided_in_this_method": false}, "notes_on_the_results": {"notes": ["Both edges belong to the majority spin.", "The remaining notes are on the crystal's structure and ground state.", "The magnetic order is undecided, since the lowest states are too close to rank with confidence.", "The gap depends on the order: in r²SCAN+U and on the same k-points, another state, with opposed spins and no net moment, has a gap that is 0.09 eV wider."]}, "run_times": {"this_property": ["HSE06 single point with band energies (44 atoms, 12 k-points, bands at 6 k-points, spin-polarised): 76 s on 32 vCPUs (AMD EPYC)."]}}